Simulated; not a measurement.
{"formula": "Li3TaSeS3", "space_group": "R3m", "property": "effective masses", "method": {"name": "r²SCAN+rVV10 without spin–orbit coupling or phonons, as the bare bands' conductivity masses, averaged over each edge's carriers at 300 K", "program": "The DFT code and BoltzTraP2 26.3.1", "known_error": "In our tests against HSE06 with spin–orbit coupling, r²SCAN's mean masses were 8% off for the electrons of 12 semiconductors and 13% off for the holes of nine, which were mostly too light."}, "notes": ["A carrier's mass is the harmonic mean over directions.", "The distance to the next band is the least at one k-point, among the states within 0.1 eV of the edge.", "Spin–orbit coupling on its heavy atoms can change the masses markedly.", "Coordinates of k are in the reciprocal axes of the conventional cell.", "The remaining notes are on the crystal's structure and ground state.", "The gap in r²SCAN+rVV10 is typically 20 to 30% too narrow, by our tests."], "caution": "Some of these results are doubtful; see the notes after them.", "values": {"electron_mass_mₑ": 1.8, "electron_masses_by_direction_mₑ": {"in the ab plane": 1.9, "along c": 1.8}, "electron_density_of_states_mass_mₑ": 5.9, "effective_density_of_conduction_states_at_300_K_per_cm3": 3.6e+20, "conduction_bottom_at": "zone-boundary point k = (0.5, 0, 0.5)", "distance_to_the_next_conduction_band_eV": 0.0, "hole_mass_mₑ": 2.5, "hole_masses_by_direction_mₑ": {"in the ab plane": 2.3, "along c": 2.9}, "hole_density_of_states_mass_mₑ": 6.7, "effective_density_of_valence_states_at_300_K_per_cm3": 4.3e+20, "valence_top_at": "zone-boundary point k = (0.5, 0.5, 0)", "distance_to_the_next_valence_band_eV": 0.0}, "structure": {"cell": {"a": 8.664, "c": 10.182}, "sites": [["Li", "9b", 0.1638, 0.8362, 0], ["Ta", "3a", 0, 0, 0.1698], ["Se", "3a", 0, 0, 0.4052], ["S", "9b", 0.1913, 0.8087, 0.7601]], "relaxed_in": "r²SCAN+rVV10", "starting_structure": "a calculated one from the Open Quantum Materials Database"}, "ground_state": {"method": "r²SCAN+rVV10", "program": "dft", "energy_above_hull_meV_per_atom": 87, "magnetic_order": "none"}, "notes_on_the_results": {"notes": ["With spin–orbit coupling the conduction bottom is at Γ, so the electrons' masses may differ from these."]}, "run_times": {"this_property": ["r²SCAN+rVV10 single point with band energies (8 atoms, 54 k-points, bands at 35 k-points): 12 s on 4 vCPUs (Intel Xeon).", "r²SCAN+rVV10 single point with band energies, 4 runs (8 atoms, 54 k-points): from 5 s (bands at 259 k-points) to 11 s (bands at 218 k-points) on 16 vCPUs, summing to 32 s.", "BoltzTraP2, band interpolation and Boltzmann transport (8 atoms, 5 bands, 472 irreducible k-points): 4 s on 4 vCPUs (Intel Xeon).", "Together these used 9.6 vCPU-minutes."]}}